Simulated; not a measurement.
{"formula": "Sr3Au", "space_group": "P4/mmm", "property": "Bader charges", "method": {"name": "r²SCAN, with Bader's analysis of the density", "program": "our DFT code", "known_error": "In our tests on over 100 crystals, our DFT code's and VASP's mean charges of an element differed by 0.01 e in the median, and by about 0.3 e at most, in perchlorates, where our DFT code's match a calculation with all the electrons."}, "notes": ["Sites are numbered by element in the order of the structure's list, and are given only where an element's atoms differ by 0.05 e or more.", "A Bader charge is not an oxidation state: in a salt it's usually smaller, and in an alloy it also counts how the atoms share the space.", "Our own script averages the atoms' charges, and gives any maximum of the density on a bond between two like atoms of a non-metal or metalloid to those atoms.", "Electrons between the atoms, as in an electride, count as an atom's unless the density has a maximum there.", "The values leave out spin–orbit coupling."], "caution": "The crystal's structure or ground state is in some doubt; see the notes after the results.", "structure": {"cell": {"a": 3.936, "c": 10.419}, "sites": [["Sr", "1a", 0, 0, 0], ["Sr", "2h", 0.5, 0.5, 0.3269], ["Au", "1b", 0, 0, 0.5]], "relaxed_in": "r²SCAN", "starting_structure": "a calculated one from the Alexandria database"}, "values": {"mean_charges_e": {"Sr": 0.62, "Au": -1.86}, "charges_of_unlike_sites_e": {"Sr1": -0.25, "Sr2": 1.05}, "mean_basin_volumes_Å3": {"Sr": 38.6, "Au": 45.7}}, "ground_state": {"method": "r²SCAN", "program": "our DFT code", "energy_above_hull_meV_per_atom": 58, "magnetic_order": "none"}, "notes_on_the_results": {"notes": ["The remaining notes are on the crystal's structure and ground state.", "Another structure of this formula, one built by analogy with a form of Eu₃Au, in space group Pnma, lies 53 meV per atom below the crystal."]}, "run_times": {"this_property": ["Our DFT code, r²SCAN single point with Bader charges (4 atoms, 1,296 k-points): 59 s on 4 vCPUs (Intel Xeon)."]}}